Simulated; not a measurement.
{"formula": "LiH", "space_group": "Fm-3m", "property": "relaxed structure and ground state", "method": {"name": "r²SCAN+D3", "program": "dft", "in_general": "The crystal is relaxed with density functional theory in a plane-wave PAW code, using r²SCAN+D3, with spin. That is r²SCAN, a meta-GGA functional, with the D3(BJ) correction for dispersion forces. DFT starts from a learned potential's guess (PET-MAD or PET-OMat) where that lies near the starting structure, and from the starting structure too where the guess goes far. A few collinear magnetic orders are tried wherever a moment survives, and the relaxation keeps the starting symmetry unless such an order lowers it. All this is at 0 K, for perfectly ordered crystals, without zero-point energy, spin–orbit coupling or a Hubbard U. D3 adds an attraction between pairs of atoms, whose strength goes by their elements and their numbers of neighbours. It is used with Becke–Johnson damping and without its three-body term. D4 has one, but its pair terms differ too, since they depend on charges and have other fitted numbers. In the binding between layers, chains or molecules, that difference outweighed the triples in about half of 38 crystals that we compared. For some elements the pairs' strength can change abruptly with the number of neighbours, which put steps of up to 75 meV per atom in the energies of their measured crystals as we scaled the cells. Such steps turned up with Cr, Mn, Fe, Co, Ni, Ge, Mo, Tc, Ru, Pd, In, Sn, W, Re, Tl and Pb, though seldom with some of them."}, "structure": {"cell": {"a": 3.945}, "sites": [["Li", "4a", 0, 0, 0], ["H", "4b", 0.5, 0.5, 0.5]], "relaxed_in": "r²SCAN+D3", "starting_structure": "a measured one, of the deuterated compound, from the Crystallography Open Database", "before_relaxation": {"space_group": "Fm-3m", "cell": {"a": 4.074}, "sites": [["Li", "4a", 0, 0, 0], ["H", "4b", 0.5, 0.5, 0.5]]}}, "values": {"volume_Å3_per_atom": 7.68, "density_g_per_cm3": 0.86, "formation_energy_eV_per_atom": -0.51, "band_gap_eV": 3.6, "least_direct_gap_eV": 3.6, "magnetic_order": "none"}, "measured": ["Measured at an unlisted temperature: a = 4.074 Å (Wu et al., Acta Crystallographica B, 2007; COD 2102764). That crystal had deuterium in place of hydrogen. The relaxed volume is 9.2% smaller."], "notes_on_the_results": {"notes": ["Relaxed LiH: space group Fm-3m, 2 atoms in the primitive cell, 7.68 Å³ per atom, 0.86 g/cm³", "Neighbours: Li has 6 H at 1.97 Å [LiH₆ octahedron]. H has 6 Li at 1.97 Å. The shortest Li–Li distance is 2.79 Å.", "Formation energy: −0.510 eV per atom, from bcc Li (space group Im-3m) and H₂ molecules.", "Magnetism: no moments survive from a start with parallel spins.", "Band gap (r²SCAN+D3): 3.60 eV, direct, at X."]}, "run_times": {"this_calculation": ["r²SCAN+D3 single point, 2 runs (2 atoms): 1 s (8×8×8 k-mesh, spin-polarised) and 1 s (13×13×13 k-mesh) on 4 vCPUs (Intel Xeon).", "r²SCAN+D3 relaxation (2 atoms, 8×8×8 k-mesh, 4 steps): 1 s on 4 vCPUs (Intel Xeon).", "r²SCAN+D3 single point with band energies, 2 runs (2 atoms, 8×8×8 k-mesh): 1 s (bands at 133 k-points) and 1 s (bands at 12 k-points) on 4 vCPUs (Intel Xeon).", "s-dftd3, D3 dispersion energies at several volumes (2 atoms): 1 s on 4 vCPUs (AMD EPYC).", "Together these used 24 vCPU-seconds."]}}